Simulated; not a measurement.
{"formula": "ScSe2", "space_group": "C2/m", "property": "point defect", "of": {"defect": "As on Se's site", "site": ["Se", "4i", 0.459, 0, 0.7884]}, "method": {"name": "HSE06 supercell at one k-point, with the atoms held where r²SCAN left them after a search in PBEsol, and corrected for its size", "program": "VASP 6.6.1, with our DFT code for the band gap and the permittivities, our DFT code for the step to the valence-band top, and pydefect 0.10.1 for the correction", "known_error": "Only two deep acceptors' levels were checked, which were 0.06 and 0.13 eV deeper than measured. Any check of this hybrid's levels against measurement, here or in the notes, used r²SCAN's step from the supercell's highest filled level to the valence-band top. None was repeated with the hybrid's own step, which is used here. That step is calculated in our DFT code, and is taken to be the same in VASP."}, "notes": ["Charges from +1 to −1 were calculated, in a supercell of 48 atoms whose images lie 9.5 Å apart. There, at one mean-value k-point, away from Γ, VASP relaxed eleven defect structures with PBEsol, and then, with r²SCAN, the best at each charge that the defect held. A relaxation stops, often at its first step in the second functional, once it is predicted to gain under 4 meV more in the first or 8 meV in the second, and that gain is counted. One that runs out of steps may have up to 50 meV left. The size correction (after Kumagai and Oba) uses a static permittivity of 12 to 24 by axis. Of two sites it is on the one that is lowest at a charge of −1, by 0.32 eV in PBEsol. Its other charges were started only there, and on another site its levels may differ.", "Only the nearest neighbours are listed, so longer bonds may be left out."], "caution": "Some of these results are doubtful; see the notes after them.", "structure": {"cell": {"a": 14.258, "b": 3.891, "c": 5.368, "beta": 99.61}, "sites": [["Sc", "4i", 0.1761, 0, 0.2168], ["Se", "4i", 0.1872, 0, 0.7228], ["Se", "4i", 0.459, 0, 0.7884]], "relaxed_in": "r²SCAN", "starting_structure": "a calculated one from the Alexandria database"}, "values": {"host_band_gap_eV": 0.9, "stable_charges": [1, 0, -1], "transition_levels": [{"charges": "+1/0", "above_valence_band_eV": null, "below_conduction_band_eV": null}, {"charges": "0/-1", "above_valence_band_eV": 0.71, "below_conduction_band_eV": 0.19}]}, "ground_state": {"method": "r²SCAN", "program": "our DFT code", "energy_above_hull_meV_per_atom": 58, "magnetic_order": "none"}, "notes_on_the_results": {"notes": ["VASP then ran HSE06 on four of the defect's structures and on the perfect cell, with the atoms held. Those are the states that were stable in r²SCAN or might become so, and the hybrid hasn't tested any other charge. The valence-band top is the perfect cell's highest level, moved by HSE06's own step from its k-point to the true top, and the gap of 0.9 eV is HSE06's by our DFT code. The step from the perfect cell's highest filled level to the valence-band top is 0.42 eV, by two HSE06 runs in our DFT code on r²SCAN's structures: the perfect supercell at its one k-point, and the crystal's own cell on a k-mesh. Having only one k-point shifts that level, usually downwards through the exact exchange, and counting the step from it cancels that error.", "As the Fermi level rises through the gap, the defect's charge goes from +1 to 0, then −1. (0/−1) lies 0.71 eV above the valence-band top and 0.19 eV below the conduction-band bottom.", "At a charge of −1, it has 2 Se at 2.42 Å and 2 Sc at 2.80 Å, where Se had 1 Se at 2.38 Å and 2 Sc at 2.73 Å, and lies 0.3 Å off the site, and one Se atom has moved 0.8 Å towards the defect's site. At a charge of 0, with one unpaired electron and 52% of the atoms' spin on one As, it has 1 Se at 2.35 Å and 2 Sc at 2.73 Å, where Se had 1 Se at 2.38 Å and 2 Sc at 2.73 Å. At a charge of +1, it has 2 Se at 2.37 to 2.78 Å and 2 Sc at 2.77 Å, where Se had 1 Se at 2.38 Å and 2 Sc at 2.73 Å, and lies 0.4 Å off the site.", "Not every starting structure settled in the search for a distortion that traps a hole at a charge of −1, so a lower state at a charge of 0 may have been missed.", "With two or more holes, this defect may have a lower structure than the search found, since the atoms around it can then bond or move in more ways than were tried. So the values that this is likeliest to change aren't given, and the others are for the structures that were found.", "The remaining notes are on the crystal's structure and ground state.", "In r²SCAN, a gap as narrow as this crystal's is often half the real one, or less."]}, "run_times": {"this_property": ["Our DFT code, r²SCAN single point (6 atoms, 72 k-points): 6 s on 4 vCPUs (AMD EPYC).", "Our DFT code, HSE06 single point with band energies (6 atoms, 135 k-points, bands at 6 k-points): 2.0 min on 16 vCPUs (AMD EPYC).", "Our DFT code, r²SCAN single point with band energies (6 atoms, 144 k-points, bands at 4 k-points): 7 s on 4 vCPUs (AMD EPYC).", "Our DFT code, r²SCAN DFPT Γ-point phonons, permittivity and Born charges with their ground state (6 atoms, 162 k-points, further k-points of its own for the field's response): 33 s on 16 vCPUs (AMD EPYC).", "pydefect, finite-size charge corrections, 21 runs: 2 to 4 s each on 4 vCPUs (AMD EPYC), summing to 57 s.", "Our DFT code, HSE06 single point of the perfect supercell for the step to the valence-band top (48 atoms, 1 k-point): 9 s on 16 vCPUs (Intel Xeon).", "Our DFT code, HSE06 single point with band edges for the step to the valence-band top (6 atoms, 140 k-points): 7 s on 16 vCPUs (Intel Xeon).", "Its runs, timed or not, include those on the perfect crystal, and the semilocal search for the defect's structures."]}}